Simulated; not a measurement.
{"formula": "K2ScGaF6", "space_group": "Fm-3m", "property": "relaxed structure and formation energy", "method": {"name": "r²SCAN", "program": "dft", "known_error": "On oxides and halides in our tests, it missed measured formation enthalpies by 0.07 eV per atom and volumes by 1% on average. Its competing phases and elements may have used any of our builds. Put on one zero, their energies agreed within 0.13 meV per atom in nine of ten, but about one magnetic run in fifty ended in another state."}, "notes": ["A learned potential took the relaxation's first steps, and DFT finished it. No distortion of lower symmetry was looked for, except any that an order of spins or orbitals brings, so the crystal may be unstable against one.", "The hull is built from a list of measured and predicted phases of these elements, in the same method. Most of those were relaxed by a learned potential and then loosely by DFT, which in a few left the potential's cell as it was.", "In our tests the cohesive energies of 22 transition metals missed by 0.4 eV per atom on average, and a compound carries its elements' errors in proportion.", "The formation energy is relative to bcc K, hcp Sc (ferromagnetic in r²SCAN, unlike the real metal; the moments lower that metal by about 40 meV per Sc atom), α-Ga and F₂ molecules.", "Our list of phases has no other structure of this formula, so none was compared.", "The gap of a halide in r²SCAN is typically 25 to 35% too narrow, by our tests."], "structure": {"cell": {"a": 8.871}, "sites": [["K", "8c", 0.25, 0.25, 0.25], ["Ga", "4a", 0, 0, 0], ["Sc", "4b", 0.5, 0.5, 0.5], ["F", "24e", 0.2738, 0, 0]], "relaxed_in": "r²SCAN", "before_relaxation": {"source": "a guess, made by putting other elements into a known structure and scaling its cell", "space_group": "Fm-3m", "cell": {"a": 9.051}, "sites": [["K", "8c", 0.25, 0.25, 0.25], ["Ga", "4a", 0, 0, 0], ["Sc", "4b", 0.5, 0.5, 0.5], ["F", "24e", 0.2833, 0, 0]]}}, "values": {"formation_energy_eV_per_atom": -3.198, "energy_above_hull_meV_per_atom": 166, "cohesive_energy_eV_per_atom": 4.58, "band_gap_eV": 4.25, "gap_is_direct": true, "least_direct_gap_eV": 4.25, "density_g_per_cm3": 2.92, "volume_Å3_per_atom": 17.45, "magnetic_order": "none", "dimensions_of_bonding": 3, "is_polar": false, "nearest_neighbours_Å": {"Sc–F": 2.01, "Ga–F": 2.43, "K–F": 3.14}, "neighbours": {"K": "12 F at 3.14 Å [KF₁₂ cuboctahedron]", "Ga": "6 F at 2.43 Å [GaF₆ octahedron]", "Sc": "6 F at 2.01 Å [ScF₆ octahedron]", "F": "1 Sc at 2.01 Å, 1 Ga at 2.43 Å (Sc–F–Ga 180°) and 4 K at 3.14 Å"}, "shortest_distances_of_other_pairs_Å": {"K–Ga": 3.84, "K–Sc": 3.84}, "lowest_mixture_of_other_formulas": [{"formula": "K2ScF5", "space_group": "C2/m", "share_of_atoms": 0.444, "formation_energy_eV_per_atom": -3.699, "structure_is_by_analogy": true}, {"formula": "K2GaF5", "space_group": "C2/m", "share_of_atoms": 0.267, "formation_energy_eV_per_atom": -3.066, "structure_is_by_analogy": true}, {"formula": "KSc2F7", "space_group": "Cmmm", "share_of_atoms": 0.222, "formation_energy_eV_per_atom": -4.063, "structure_is_from": "the Materials Project"}, {"formula": "Ga", "share_of_atoms": 0.067}], "energy_above_that_mixture_meV_per_atom": 166}, "notes_on_the_results": {"notes": ["Through its 6 F, Ga shares corners with 6 Sc. Through its 6 F, Sc shares corners with 6 Ga. That count leaves out K.", "No moments survive from a start with parallel spins.", "The band gap is direct, at L."]}, "run_times": {"relaxation_and_ground_state": ["The learned potential PET-MAD, first guess at the structure, which DFT may not use (10 atoms): 11 s on 4 vCPUs (AMD EPYC).", "r²SCAN single point (10 atoms, 4×4×4 k-mesh, spin-polarised): 7 s on 4 vCPUs (Intel Xeon).", "r²SCAN relaxation, 2 runs (10 atoms): 9 s (4×4×4 k-mesh, 5 steps) and 13 s (6×6×6 k-mesh, 2 steps) on 4 vCPUs (Intel Xeon).", "r²SCAN single point with band energies, 2 runs (10 atoms, 4×4×4 k-mesh): 7 s (bands at 12 k-points) and 8 s (bands at 32 k-points) on 4 vCPUs (Intel Xeon).", "Together these used 3.7 vCPU-minutes."]}}